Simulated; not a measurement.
{"series": "Knocking the modifier's own atom off bare Mo(100), along the normal (2 in the cell, or 2.5 per nm²)", "what_changes": "the modifier, and with it the site", "about": "These values are gathered from the members' own records, and the series may have further members that aren't given here. A pair of members is compared in the methods that have both. The methods disagree on it if two put it in opposite orders, each by more than any stated margin, and it's otherwise too close to tell if one is within that margin. Signs are counted likewise. A percentage is null where the mean size is within the margin. Agreement between methods doesn't show that they're right.", "quantities": [{"quantity": "the least kick that takes it off, in eV", "methods_and_checks": ["Molecular dynamics in r²SCAN in VASP, on few k-points, with each threshold found to within 3%. Where surfaces are compared, each has one site, chosen for its few bonds to the host, and beside a foreign atom if any is. It needn't be the easiest site. A group's atoms all get the same velocity, and the threshold for a recoil of just one of them could be quite different. A sample was searched again in other functionals. Three thresholds in r²SCAN were checked against electron-beam damage. A threshold's largest part is the energy to free an atom, which was checked by 24 elements' cohesive energies, without zero-point or spin–orbit terms. In r²SCAN those are a mean of 0.36 eV (6%) off, and the differences between elements 0.51 eV (25%), of which 94% have the right sign. The three thresholds meet the marks that were set beforehand, but those differences miss theirs, of 20%, so a comparison between elemental solids is rough."], "members": [{"member": "added Cl: Cl from atom 36, with 2 bonds to Mo", "note": "Its own record lists doubts.", "r²SCAN": 4.82}, {"member": "added F: F from atom 56, with 2 bonds to Mo", "note": "Its own record lists doubts.", "r²SCAN": 5.73}, {"member": "added N: N from atom 56, with 5 bonds to Mo", "note": "Its own record lists doubts.", "r²SCAN": 7.77}]}, {"quantity": "the frozen removal energy, in eV", "methods_and_checks": ["In VASP, on few k-points. The energy to take the kicked atoms far away with every atom frozen, theirs and the slab's, as single points on the r²SCAN structure. The slab and the free atoms are each neutral, and each the lowest that a few starting spins led to. The other methods start from r²SCAN's electronic states, and only rVV10 has long-range dispersion. Nothing relaxes, so it's more than a desorption energy. It can't be measured."], "members": [{"member": "added Cl: Cl from atom 36, with 2 bonds to Mo", "note": "Its own record lists doubts.", "r²SCAN": 4.7, "r²SCAN+rVV10": 4.84, "PBEsol": 4.9, "RPBE": 4.24}, {"member": "added F: F from atom 56, with 2 bonds to Mo", "note": "Its own record lists doubts.", "r²SCAN": 5.59, "r²SCAN+rVV10": 5.66, "PBEsol": 5.87, "RPBE": 5.2}, {"member": "added N: N from atom 56, with 5 bonds to Mo", "note": "Its own record lists doubts.", "r²SCAN": 7.66, "r²SCAN+rVV10": 7.79, "PBEsol": 8.41, "RPBE": 7.29}], "agreement": {"margin": 0.1, "all methods": {"on_each_member's_sign": {"agree": 3, "disagree": 0}, "on_each_pair's_order": {"agree": 3, "disagree": 0}}, "r²SCAN+rVV10 against r²SCAN": {"on_each_member's_sign": {"agree": 3, "disagree": 0}, "on_each_pair's_order": {"agree": 3, "disagree": 0}, "mean_difference": 0.113, "mean_absolute_difference_as_percent_of_the_mean_size": 1.9, "mean_absolute_difference_in_changes_between_members_as_percent_of_their_mean_size": 2.4}, "PBEsol against r²SCAN": {"on_each_member's_sign": {"agree": 3, "disagree": 0}, "on_each_pair's_order": {"agree": 3, "disagree": 0}, "mean_difference": 0.41, "mean_absolute_difference_as_percent_of_the_mean_size": 6.9, "mean_absolute_difference_in_changes_between_members_as_percent_of_their_mean_size": 18.6}, "RPBE against r²SCAN": {"on_each_member's_sign": {"agree": 3, "disagree": 0}, "on_each_pair's_order": {"agree": 3, "disagree": 0}, "mean_difference": -0.407, "mean_absolute_difference_as_percent_of_the_mean_size": 6.8, "mean_absolute_difference_in_changes_between_members_as_percent_of_their_mean_size": 3.0}}}]}